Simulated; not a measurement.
{"formula": "TiPt2Zn", "space_group": "Pmmn", "property": "Bader charges", "method": {"name": "r²SCAN, with Bader's analysis of the density", "program": "our DFT code", "known_error": "In our tests on over 100 crystals, our DFT code's and VASP's mean charges of an element differed by 0.01 e in the median, and by about 0.3 e at most, in perchlorates, where our DFT code's match a calculation with all the electrons."}, "notes": ["A Bader charge is not an oxidation state: in a salt it's usually smaller, and in an alloy it also counts how the atoms share the space.", "Our own script averages the atoms' charges, and gives any maximum of the density on a bond between two like atoms of a non-metal or metalloid to those atoms.", "Electrons between the atoms, as in an electride, count as an atom's unless the density has a maximum there.", "The values leave out spin–orbit coupling."], "values": {"mean_charges_e": {"Ti": 1.62, "Pt": -1.02, "Zn": 0.43}, "mean_basin_volumes_Å3": {"Ti": 9.1, "Pt": 19.4, "Zn": 11.0}}, "structure": {"origin_choice": 2, "cell": {"a": 4.541, "b": 5.55, "c": 4.673}, "sites": [["Ti", "2a", 0.25, 0.25, 0.1719], ["Pt", "4e", 0.25, 0.5001, 0.6901], ["Zn", "2b", 0.25, 0.75, 0.1909]], "relaxed_in": "r²SCAN", "starting_structure": "a calculated one from the Alexandria database"}, "ground_state": {"method": "r²SCAN", "program": "our DFT code", "energy_above_hull_meV_per_atom": 0, "magnetic_order": "none"}, "run_times": {"this_property": ["Our DFT code, r²SCAN single point with Bader charges (8 atoms, 784 k-points): 37 s on 4 vCPUs (AMD EPYC)."]}}